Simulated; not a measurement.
{"formula": "Ca2ScPd9", "space_group": "P4/mmm", "property": "orbital make-up of the electronic states", "method": {"name": "r²SCAN, with Löwdin's projections of the states", "program": "our DFT code", "known_error": "In our tests on 61 crystals, our DFT code and VASP agreed within 0.05 eV on a centre and 1 point on a share nine times in ten, but another choice of orbitals often changes a share by 10 to 60% of itself, and typically moves a centre by 0.1 eV, or by 0.3 for an early metal's d and 0.7 for a metal's p."}, "notes": ["Our DFT code projects the states on free atoms' orbitals, made orthogonal by Löwdin's method, and our own script averages over energy, so counts and shares are approximate.", "A shell's centre is the mean energy of the middle 80% of its filled states, over all its element's atoms, and its marks are the means around their 10% and 90% points. Its count includes its share of the bonds, so a formally empty shell has one too.", "Energies are from the Fermi level, and states are counted down to −12 eV, or −17 for Sc 3d. A shell may have gaps between its marks, so its centre is a mean and needn't be a level. Weight in a distant band can pull a mark far out, and the centre too.", "Densities of states are of both spins, and are converged to about 5%, except beside narrow peaks and in dips. Those at the Fermi level are averaged over about 0.1 eV, so beside a steep edge they take in its tail.", "The rest of the states lies in shells that aren't named, such as most elements' outer s, or in no orbital, as between the atoms. Most metals' empty p shells aren't projected on, so their neighbours' counts and shares take in part of that weight.", "The empty d shell of Ca is projected on for the shares, and not for the counts.", "The d shells of Ca and Sc are wide enough to take in part of the neighbours' states, so their weight in the filled states and at the Fermi level can be too high."], "values": {"filled_shells": {"Sc 3d": {"electrons_per_atom": 1.7, "centre_eV": -2.68, "lower_mark_eV": -4.3, "upper_mark_eV": -0.7}, "Pd 4d": {"electrons_per_atom": 9.5, "centre_eV": -2.41, "lower_mark_eV": -4.0, "upper_mark_eV": -0.8}}, "states_at_the_fermi_level_per_eV_per_atom": 0.67, "mean_states_per_eV_per_atom_in_ranges_from_the_fermi_level": {"−1.5 to 0 eV": 1.32, "−0.3 to 0 eV": 1.01, "0 to 0.3 eV": 0.45, "0 to 1.5 eV": 0.25}, "shares_at_the_fermi_level_percent": {"Pd 4d": 71, "Sc 3d": 5, "Ca 3d": 5, "the rest": 19}, "states_at_the_fermi_level_per_eV_per_atom_of_its_element": {"Ca 3d": 0.2, "Sc 3d": 0.43, "Pd 4d": 0.64}}, "structure": {"cell": {"a": 4.056, "c": 12.127}, "sites": [["Ca", "2g", 0, 0, 0.3297], ["Sc", "1a", 0, 0, 0], ["Pd", "1c", 0.5, 0.5, 0], ["Pd", "2e", 0, 0.5, 0.5], ["Pd", "2h", 0.5, 0.5, 0.3293], ["Pd", "4i", 0, 0.5, 0.1564]], "relaxed_in": "r²SCAN", "starting_structure": "a calculated one from the Alexandria database"}, "ground_state": {"method": "r²SCAN", "program": "our DFT code", "energy_above_hull_meV_per_atom": 33, "magnetic_order": "none"}, "notes_on_the_results": {"notes": ["Within 1.5 eV of the Fermi level the density of states, per eV and atom and averaged over about 0.1 eV, is highest (2.70) at −1.45 eV. Within 1.5 eV of the Fermi level it is lowest (0.080) at the upper end of that range."]}, "run_times": {"this_property": ["Our DFT code, r²SCAN single point with density of states, 2 runs (12 atoms, 243 k-points, 1,536-point k-mesh for the density of states): 19 to 20 s each on 16 vCPUs (AMD EPYC).", "Of these, the runs added for the analysis of the shells (methods run: r²SCAN) used 5.1 vCPU-minutes.", "Of these, the runs added for the analysis of the Fermi level (methods run: r²SCAN) used 5.3 vCPU-minutes.", "A calculation may also rest on runs that weren't added for it."]}}